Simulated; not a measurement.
{"series": "A free film of a compound in the phase antipolar orthorhombic (Pbca) with (001) faces, 6 layers of cations thick, at +1.5% biaxial strain, bare", "what_changes": "the compound", "about": "These values are gathered from the members' own records, and the series may have further members that aren't given here. A pair of members is compared in the methods that have both. The methods disagree on it if two put it in opposite orders, each by more than any stated margin, and it's otherwise too close to tell if one is within that margin. Signs are counted likewise. A percentage is null where the mean size is within the margin. Agreement between methods doesn't show that they're right.", "quantities": [{"quantity": "the mean surface energy of its two faces, in J/m²", "methods_and_checks": ["Single points, in VASP unless another code is named, on r²SCAN+rVV10 structures that the learned potential PET-MAD searched, at 0 K with static nuclei. One-shot HSE06 is HSE06's energy and levels on r²SCAN+rVV10's orbitals, without self-consistency. r²SCAN+rVV10's bare surface energies, as means over Wulff shapes, against 17 measured on oxides, nearly all by calorimetry on powders: 28% off on average (our mark is 25%), and 7 are too large in size; the changes between them are 79% off (mark 50%), and 37 of 49 go the right way. This missed our marks. The measurements disagree too: monoclinic ZrO2 has 3.45 J/m² by its heat of solution (Radha et al., 2009), and 1.93 by that of adsorbing water (Drazin and Castro, 2015). r²SCAN+rVV10's shifts of the outer atoms, against 18 from diffraction on TiO2, Al2O3, MgO and ZnO: 64% off on average (our mark is 40%), and 12 are too large in size; 16 of 18 have the right sign. This missed our marks. A search with twice the effort, from another seed, found a lower form, by over 0.02 J/m², in 0 of 40 bare films that keep their phase. The largest gain was 0.00 J/m², or 0% of their mean surface energy. The records give the forms so found, but a film with no such start may have missed as much."], "members": [{"member": "HfO2", "note": "A film that we count as having left this phase is 0.17 J/m² lower in r²SCAN+rVV10. Any faces with which it leaves its phase are passed over, so its faces needn't be those that it has at other thicknesses. It was cut through a plane of cations, which left at least one face grooved or stepped, with its outer plane only partly filled. Its layers here are equal groups of cations in order of their heights as cut, and one may span two planes. At this strain one or both faces take another form than the unstrained film's, with nearly the same energy. That, and not the strain itself, is the main cause of the change in its levels.", "r²SCAN+rVV10": 2.135, "r²SCAN": 1.864, "PBEsol": 1.719, "LDA": 1.945, "one-shot HSE06": 1.698}, {"member": "ZrO2", "note": "A film that we count as having left this phase is 0.17 J/m² lower in r²SCAN+rVV10. Any faces with which it leaves its phase are passed over, so its faces needn't be those that it has at other thicknesses. It was cut through a plane of cations, which left at least one face grooved or stepped, with its outer plane only partly filled. Its layers here are equal groups of cations in order of their heights as cut, and one may span two planes.", "r²SCAN+rVV10": 1.906, "r²SCAN": 1.651, "PBEsol": 1.508, "LDA": 1.741, "one-shot HSE06": 1.515}, {"member": "Hf0.5Zr0.5O2", "note": "A film that we count as having left this phase is 0.17 J/m² lower in r²SCAN+rVV10. Any faces with which it leaves its phase are passed over, so its faces needn't be those that it has at other thicknesses. It was cut through a plane of cations, which left at least one face grooved or stepped, with its outer plane only partly filled. Its layers here are equal groups of cations in order of their heights as cut, and one may span two planes.", "r²SCAN+rVV10": 2.014, "r²SCAN": 1.749, "PBEsol": 1.604, "LDA": 1.835, "one-shot HSE06": 1.601}], "agreement": {"margin": 0.02, "all methods": {"on_each_member's_sign": {"agree": 3, "disagree": 0}, "on_each_pair's_order": {"agree": 3, "disagree": 0}}, "r²SCAN against r²SCAN+rVV10": {"on_each_member's_sign": {"agree": 3, "disagree": 0}, "on_each_pair's_order": {"agree": 3, "disagree": 0}, "mean_difference": -0.264, "mean_absolute_difference_as_percent_of_the_mean_size": 13.1, "mean_absolute_difference_in_changes_between_members_as_percent_of_their_mean_size": 7.0}, "PBEsol against r²SCAN+rVV10": {"on_each_member's_sign": {"agree": 3, "disagree": 0}, "on_each_pair's_order": {"agree": 3, "disagree": 0}, "mean_difference": -0.408, "mean_absolute_difference_as_percent_of_the_mean_size": 20.2, "mean_absolute_difference_in_changes_between_members_as_percent_of_their_mean_size": 7.9}, "LDA against r²SCAN+rVV10": {"on_each_member's_sign": {"agree": 3, "disagree": 0}, "on_each_pair's_order": {"agree": 3, "disagree": 0}, "mean_difference": -0.178, "mean_absolute_difference_as_percent_of_the_mean_size": 8.8, "mean_absolute_difference_in_changes_between_members_as_percent_of_their_mean_size": 10.9}, "one-shot HSE06 against r²SCAN+rVV10": {"on_each_member's_sign": {"agree": 3, "disagree": 0}, "on_each_pair's_order": {"agree": 3, "disagree": 0}, "mean_difference": -0.414, "mean_absolute_difference_as_percent_of_the_mean_size": 20.5, "mean_absolute_difference_in_changes_between_members_as_percent_of_their_mean_size": 20.1}}}, {"quantity": "the film's energy over the compound's usual crystal, in meV per cation", "methods_and_checks": ["Single points, in VASP unless another code is named, on r²SCAN+rVV10 structures that the learned potential PET-MAD searched, at 0 K with static nuclei. One-shot HSE06 is HSE06's energy and levels on r²SCAN+rVV10's orbitals, without self-consistency. r²SCAN+rVV10's bare surface energies, as means over Wulff shapes, against 17 measured on oxides, nearly all by calorimetry on powders: 28% off on average (our mark is 25%), and 7 are too large in size; the changes between them are 79% off (mark 50%), and 37 of 49 go the right way. This missed our marks. The measurements disagree too: monoclinic ZrO2 has 3.45 J/m² by its heat of solution (Radha et al., 2009), and 1.93 by that of adsorbing water (Drazin and Castro, 2015). r²SCAN+rVV10's shifts of the outer atoms, against 18 from diffraction on TiO2, Al2O3, MgO and ZnO: 64% off on average (our mark is 40%), and 12 are too large in size; 16 of 18 have the right sign. This missed our marks. A search with twice the effort, from another seed, found a lower form, by over 0.02 J/m², in 0 of 40 bare films that keep their phase. The largest gain was 0.00 J/m², or 0% of their mean surface energy. The records give the forms so found, but a film with no such start may have missed as much."], "members": [{"member": "HfO2", "note": "A film that we count as having left this phase is 0.17 J/m² lower in r²SCAN+rVV10. Any faces with which it leaves its phase are passed over, so its faces needn't be those that it has at other thicknesses. It was cut through a plane of cations, which left at least one face grooved or stepped, with its outer plane only partly filled. Its layers here are equal groups of cations in order of their heights as cut, and one may span two planes. At this strain one or both faces take another form than the unstrained film's, with nearly the same energy. That, and not the strain itself, is the main cause of the change in its levels.", "r²SCAN+rVV10": 642.8, "r²SCAN": 581.0, "PBEsol": 542.9, "LDA": 615.1, "one-shot HSE06": 552.6}, {"member": "ZrO2", "note": "A film that we count as having left this phase is 0.17 J/m² lower in r²SCAN+rVV10. Any faces with which it leaves its phase are passed over, so its faces needn't be those that it has at other thicknesses. It was cut through a plane of cations, which left at least one face grooved or stepped, with its outer plane only partly filled. Its layers here are equal groups of cations in order of their heights as cut, and one may span two planes.", "r²SCAN+rVV10": 584.4, "r²SCAN": 525.0, "PBEsol": 497.0, "LDA": 568.1, "one-shot HSE06": 512.3}, {"member": "Hf0.5Zr0.5O2", "note": "A film that we count as having left this phase is 0.17 J/m² lower in r²SCAN+rVV10. Any faces with which it leaves its phase are passed over, so its faces needn't be those that it has at other thicknesses. It was cut through a plane of cations, which left at least one face grooved or stepped, with its outer plane only partly filled. Its layers here are equal groups of cations in order of their heights as cut, and one may span two planes.", "r²SCAN+rVV10": 611.6, "r²SCAN": 550.4, "PBEsol": 517.1, "LDA": 589.2, "one-shot HSE06": 530.6}], "agreement": {"margin": 3.0, "all methods": {"on_each_member's_sign": {"agree": 3, "disagree": 0}, "on_each_pair's_order": {"agree": 3, "disagree": 0}}, "r²SCAN against r²SCAN+rVV10": {"on_each_member's_sign": {"agree": 3, "disagree": 0}, "on_each_pair's_order": {"agree": 3, "disagree": 0}, "mean_difference": -60.8, "mean_absolute_difference_as_percent_of_the_mean_size": 9.9, "mean_absolute_difference_in_changes_between_members_as_percent_of_their_mean_size": 4.1}, "PBEsol against r²SCAN+rVV10": {"on_each_member's_sign": {"agree": 3, "disagree": 0}, "on_each_pair's_order": {"agree": 3, "disagree": 0}, "mean_difference": -93.9, "mean_absolute_difference_as_percent_of_the_mean_size": 15.3, "mean_absolute_difference_in_changes_between_members_as_percent_of_their_mean_size": 21.4}, "LDA against r²SCAN+rVV10": {"on_each_member's_sign": {"agree": 3, "disagree": 0}, "on_each_pair's_order": {"agree": 3, "disagree": 0}, "mean_difference": -22.1, "mean_absolute_difference_as_percent_of_the_mean_size": 3.6, "mean_absolute_difference_in_changes_between_members_as_percent_of_their_mean_size": 19.5}, "one-shot HSE06 against r²SCAN+rVV10": {"on_each_member's_sign": {"agree": 3, "disagree": 0}, "on_each_pair's_order": {"agree": 3, "disagree": 0}, "mean_difference": -81.1, "mean_absolute_difference_as_percent_of_the_mean_size": 13.2, "mean_absolute_difference_in_changes_between_members_as_percent_of_their_mean_size": 31.0}}}, {"quantity": "the film's gap, in eV", "methods_and_checks": ["Single points, in VASP unless another code is named, on r²SCAN+rVV10 structures that the learned potential PET-MAD searched, at 0 K with static nuclei. One-shot HSE06 is HSE06's energy and levels on r²SCAN+rVV10's orbitals, without self-consistency. The crystals' ionisation energies in HSE06, one-shot or self-consistent, against 9 from photoemission on oxides and GaN: 7% off on average (our mark is 10%), and 3 are too large in size; the changes between them are 71% off (mark 50%), and 24 of 27 go the right way. This missed our marks. A search with twice the effort, from another seed, found a lower form, by over 0.02 J/m², in 0 of 40 bare films that keep their phase. The largest gain was 0.00 J/m², or 0% of their mean surface energy. The records give the forms so found, but a film with no such start may have missed as much. One-shot gaps are wider than self-consistent ones by 10% in TiO2, 32% in CeO2, and within 5% of them in our other compounds that had both."], "members": [{"member": "HfO2", "note": "A film that we count as having left this phase is 0.17 J/m² lower in r²SCAN+rVV10. Any faces with which it leaves its phase are passed over, so its faces needn't be those that it has at other thicknesses. It was cut through a plane of cations, which left at least one face grooved or stepped, with its outer plane only partly filled. Its layers here are equal groups of cations in order of their heights as cut, and one may span two planes. At this strain one or both faces take another form than the unstrained film's, with nearly the same energy. That, and not the strain itself, is the main cause of the change in its levels.", "r²SCAN+rVV10": 3.98, "one-shot HSE06": 5.17}, {"member": "ZrO2", "note": "A film that we count as having left this phase is 0.17 J/m² lower in r²SCAN+rVV10. Any faces with which it leaves its phase are passed over, so its faces needn't be those that it has at other thicknesses. It was cut through a plane of cations, which left at least one face grooved or stepped, with its outer plane only partly filled. Its layers here are equal groups of cations in order of their heights as cut, and one may span two planes.", "r²SCAN+rVV10": 3.72, "one-shot HSE06": 4.89}, {"member": "Hf0.5Zr0.5O2", "note": "A film that we count as having left this phase is 0.17 J/m² lower in r²SCAN+rVV10. Any faces with which it leaves its phase are passed over, so its faces needn't be those that it has at other thicknesses. It was cut through a plane of cations, which left at least one face grooved or stepped, with its outer plane only partly filled. Its layers here are equal groups of cations in order of their heights as cut, and one may span two planes.", "r²SCAN+rVV10": 3.81, "one-shot HSE06": 5.0}], "agreement": {"margin": 0.05, "one-shot HSE06 against r²SCAN+rVV10": {"on_each_member's_sign": {"agree": 3, "disagree": 0}, "on_each_pair's_order": {"agree": 3, "disagree": 0}, "mean_difference": 1.18, "mean_absolute_difference_as_percent_of_the_mean_size": 30.8, "mean_absolute_difference_in_changes_between_members_as_percent_of_their_mean_size": 7.7}}}, {"quantity": "the crystal's ionisation energy through the film's faces, as their mean, in eV", "methods_and_checks": ["Single points, in VASP unless another code is named, on r²SCAN+rVV10 structures that the learned potential PET-MAD searched, at 0 K with static nuclei. One-shot HSE06 is HSE06's energy and levels on r²SCAN+rVV10's orbitals, without self-consistency. The crystals' ionisation energies in HSE06, one-shot or self-consistent, against 9 from photoemission on oxides and GaN: 7% off on average (our mark is 10%), and 3 are too large in size; the changes between them are 71% off (mark 50%), and 24 of 27 go the right way. This missed our marks. A search with twice the effort, from another seed, found a lower form, by over 0.02 J/m², in 0 of 40 bare films that keep their phase. The largest gain was 0.00 J/m², or 0% of their mean surface energy. The records give the forms so found, but a film with no such start may have missed as much. One-shot gaps are wider than self-consistent ones by 10% in TiO2, 32% in CeO2, and within 5% of them in our other compounds that had both."], "members": [{"member": "HfO2", "note": "A film that we count as having left this phase is 0.17 J/m² lower in r²SCAN+rVV10. Any faces with which it leaves its phase are passed over, so its faces needn't be those that it has at other thicknesses. It was cut through a plane of cations, which left at least one face grooved or stepped, with its outer plane only partly filled. Its layers here are equal groups of cations in order of their heights as cut, and one may span two planes. At this strain one or both faces take another form than the unstrained film's, with nearly the same energy. That, and not the strain itself, is the main cause of the change in its levels.", "r²SCAN+rVV10": 7.28, "one-shot HSE06": 8.03}, {"member": "ZrO2", "note": "A film that we count as having left this phase is 0.17 J/m² lower in r²SCAN+rVV10. Any faces with which it leaves its phase are passed over, so its faces needn't be those that it has at other thicknesses. It was cut through a plane of cations, which left at least one face grooved or stepped, with its outer plane only partly filled. Its layers here are equal groups of cations in order of their heights as cut, and one may span two planes.", "r²SCAN+rVV10": 7.7, "one-shot HSE06": 8.45}, {"member": "Hf0.5Zr0.5O2", "note": "A film that we count as having left this phase is 0.17 J/m² lower in r²SCAN+rVV10. Any faces with which it leaves its phase are passed over, so its faces needn't be those that it has at other thicknesses. It was cut through a plane of cations, which left at least one face grooved or stepped, with its outer plane only partly filled. Its layers here are equal groups of cations in order of their heights as cut, and one may span two planes.", "r²SCAN+rVV10": 7.77, "one-shot HSE06": 8.52}], "agreement": {"margin": 0.05, "one-shot HSE06 against r²SCAN+rVV10": {"on_each_member's_sign": {"agree": 3, "disagree": 0}, "on_each_pair's_order": {"agree": 3, "disagree": 0}, "mean_difference": 0.75, "mean_absolute_difference_as_percent_of_the_mean_size": 9.9, "mean_absolute_difference_in_changes_between_members_as_percent_of_their_mean_size": 0.0}}}, {"quantity": "the mean surface stress, in N/m", "methods_and_checks": ["Single points, in VASP unless another code is named, on r²SCAN+rVV10 structures that the learned potential PET-MAD searched, at 0 K with static nuclei. One-shot HSE06 is HSE06's energy and levels on r²SCAN+rVV10's orbitals, without self-consistency. It hasn't been checked against measurements. A search with twice the effort, from another seed, found a lower form, by over 0.02 J/m², in 0 of 40 bare films that keep their phase. The largest gain was 0.00 J/m², or 0% of their mean surface energy. The records give the forms so found, but a film with no such start may have missed as much."], "members": [{"member": "HfO2", "note": "A film that we count as having left this phase is 0.17 J/m² lower in r²SCAN+rVV10. Any faces with which it leaves its phase are passed over, so its faces needn't be those that it has at other thicknesses. It was cut through a plane of cations, which left at least one face grooved or stepped, with its outer plane only partly filled. Its layers here are equal groups of cations in order of their heights as cut, and one may span two planes. At this strain one or both faces take another form than the unstrained film's, with nearly the same energy. That, and not the strain itself, is the main cause of the change in its levels.", "r²SCAN+rVV10": -0.79}, {"member": "ZrO2", "note": "A film that we count as having left this phase is 0.17 J/m² lower in r²SCAN+rVV10. Any faces with which it leaves its phase are passed over, so its faces needn't be those that it has at other thicknesses. It was cut through a plane of cations, which left at least one face grooved or stepped, with its outer plane only partly filled. Its layers here are equal groups of cations in order of their heights as cut, and one may span two planes.", "r²SCAN+rVV10": -0.58}, {"member": "Hf0.5Zr0.5O2", "note": "A film that we count as having left this phase is 0.17 J/m² lower in r²SCAN+rVV10. Any faces with which it leaves its phase are passed over, so its faces needn't be those that it has at other thicknesses. It was cut through a plane of cations, which left at least one face grooved or stepped, with its outer plane only partly filled. Its layers here are equal groups of cations in order of their heights as cut, and one may span two planes.", "r²SCAN+rVV10": -0.59}]}]}